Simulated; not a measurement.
{"formula": "Bi3PoCl7", "space_group": "P3m1", "property": "refractive index and optical absorption", "method": {"name": "r²SCAN with spin–orbit coupling, by independent particles, with the shift that would give HSE06's gap without the coupling, and without excitons, local fields or phonons", "program": "dft", "known_error": "In our tests it missed 15 measured gaps of compounds of Tl, Pb or Bi by 0.4 eV on average, mostly too low, and eight refractive indices were 4% too high."}, "notes": ["Each transition is smeared by 0.1 eV, which limits how well an onset is placed.", "Local fields would lower the index and the absorption most for light polarised perpendicular to its layers. In our tests on four layered semiconductors, that index less the one within the layers was 0.2 to 0.6 too high, so a large birefringence may be half the real one, and a small one many times too small or of the wrong sign.", "The remaining notes are on the crystal's structure and ground state.", "Nearly all the compounds of Po from which the hull is built are copies of like elements' compounds, so a missing competing phase is likelier than usual.", "Without spin–orbit coupling, the gap in r²SCAN+rVV10 of a compound of Pb, Bi or Po can be far wider than the real one, as it is in PbTe and Bi₂Te₃.", "With spin–orbit coupling a gap in r²SCAN+rVV10 is usually too narrow, so it needn't be nearer the real one than the gap without."], "caution": "Some of these results are doubtful; see the notes after them.", "structure": {"cell": {"a": 8.165, "c": 6.292}, "sites": [["Bi", "3d", 0.1652, 0.8348, 0], ["Po", "1a", 0, 0, 0.3189], ["Cl", "1b", "1/3", "2/3", 0.7229], ["Cl", "3d", 0.4906, 0.5094, 0.2331], ["Cl", "3d", 0.8371, 0.1629, 0.7637]], "relaxed_in": "r²SCAN+rVV10", "starting_structure": "a guess, made by putting other elements into another crystal's structure, with its cell estimated from like compounds, by learned potentials and a fit to DFT's volumes"}, "values": {"refractive_index_at_long_wavelengths": 2.45, "electronic_permittivity": 6.02, "refractive_index_at_589_nm": 3.31, "refractive_index_at_589_nm_by_polarisation": {"across c": 3.63, "along c": 2.62}, "birefringence_at_long_wavelengths": 0.184, "birefringence_at_589_nm": 1.008, "abbe_number": null, "onset_of_direct_absorption_at_1_per_μm_eV": 1.97, "onset_above_band_gap_eV": 0.36, "onset_of_direct_absorption_at_10_per_μm_eV": 2.04, "direct_absorption_at_589_nm_per_μm": 16, "efficiency_of_an_ideal_solar_cell_0.5_μm_thick_by_direct_absorption_percent": 18.2}, "ground_state": {"method": "r²SCAN+rVV10", "program": "dft", "energy_above_hull_meV_per_atom": 50, "magnetic_order": "none"}, "notes_on_the_results": {"notes": ["Every transition is moved up by 0.40 eV, which without the coupling would make the least direct gap 3.26 eV, as in HSE06. The coupling narrows r²SCAN's least direct gap by 1.29 eV, to 1.57 eV, which the shift makes 1.97 eV. It narrows r²SCAN's band gap by 1.28 eV, and the same change turns the 2.89 eV in HSE06 into 1.60 eV.", "The absorption at 589 nm is rough: near that height above the edge, a sum on this k-mesh without the coupling is up to 20% off the converged absorption. The absorption that is given below without the coupling is the converged one.", "Some polarisation reaches 1 per μm at 1.97 eV, and at 2.11 eV all of them do, a spread of 0.14 eV. By axis, it is first reached at 1.97 eV across c and 2.11 eV along c.", "Up to 9 eV, the mean ε₂, smoothed by 0.1 eV, has peaks of 5.5 at 2.2 eV, 5.2 at 3.4 eV, 7.8 at 4.5 eV and 6.0 at 5.6 eV.", "Light of 589 nm lies above the direct gap, so the index there is the real part of a complex one, which we haven't tested and which can change fast with the wavelength. The mean index doesn't rise from 656 nm to 486, where it is 3.07 and 2.27, so it has no Abbe number.", "Sunlight (AM1.5G) offers 25.3 mA/cm² above the band gap of 1.60 eV, of which a film 500 nm thick on a mirror, with no reflection at its front, absorbs 15.3 by direct transitions. With only the radiative loss of a perfect absorber with that gap, a film's efficiency would be 18.2%. With so indirect a gap a real film also absorbs with a phonon's help, as silicon does, and could be far more efficient.", "Without the coupling, by the same functional and shift, absorption would reach 1 per μm at 3.26 eV, which is 0.37 eV above its band gap of 2.89 eV; the index at 589 nm would be 2.50; the Abbe number would be 8.9; a film's efficiency would be 2.2%.", "HSE06's own gap with the coupling is 1.49 eV, where this spectrum takes 1.60."]}, "run_times": {"this_property": ["r²SCAN single point, 2 runs (11 atoms): 18 s (36 k-points) and 38 s (150 k-points) on 4 vCPUs (Intel Xeon).", "r²SCAN single point with band energies, 2 runs (11 atoms, 36 k-points): 11 s (bands at 58 k-points) and 14 s (bands at 62 k-points) on 16 vCPUs (AMD EPYC).", "r²SCAN single point with band energies (11 atoms, 36 k-points, bands at 42 k-points): 46 s on 4 vCPUs (Intel Xeon).", "HSE06 single point with band energies (11 atoms, 36 k-points, bands at 5 k-points): 72 s on 16 vCPUs (AMD EPYC).", "r²SCAN+SOC single point with band energies (11 atoms, 36 k-points, with a search for the band edges over many further k-points): 2.5 min on 16 vCPUs (AMD EPYC).", "r²SCAN+SOC single point with independent-particle optics (11 atoms, 48 k-points, 3,072-point k-mesh for the optics, 126 empty bands): 32 min on 32 vCPUs (Intel Xeon).", "r²SCAN single point with independent-particle optics (11 atoms, 48 k-points, 3,072-point k-mesh for the optics, 63 empty bands): 3.6 min on 16 vCPUs (AMD EPYC).", "r²SCAN single point with independent-particle optics (11 atoms, 60 k-points, 63 empty bands, k·p interpolation between the k-points): 7.5 min on 4 vCPUs (AMD EPYC).", "Together these used 20 vCPU-hours."]}}